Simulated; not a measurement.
{"formula": "RuBrCl5", "space_group": "C2/c", "property": "altermagnetism and spin splitting", "method": {"name": "r²SCAN+rVV10", "program": "dft", "known_error": "Its classing of a given order agreed with a second analysis for all 137 antiferromagnets in our tests, so it is as sure as the calculated order and structure."}, "notes": ["The remaining notes are on the crystal's structure and ground state.", "Without a U, the gap in r²SCAN+rVV10 of a compound with moments on an open d shell can be several times too narrow.", "r²SCAN+rVV10 can choose the wrong magnetic order, or give one to a crystal that really has none."], "caution": "The crystal's structure or ground state is in some doubt; see the notes after the results.", "values": {"is_altermagnet": false, "largest_spin_moment_within_a_sphere_μB": 1.2, "best_other_order_less_best_altermagnet_meV_per_magnetic_atom": -2.9}, "structure": {"cell": {"a": 11.275, "b": 7.883, "c": 8.486, "beta": 109.84}, "sites": [["Ru", "4a", 0, 0, 0], ["Br", "4b", 0, 0.5, 0], ["Cl", "4e", 0, 0.1375, 0.25], ["Cl", "8f", 0.0961, 0.2469, 0.9446], ["Cl", "8f", 0.1949, 0.105, 0.6329]], "relaxed_in": "r²SCAN+rVV10", "starting_structure": "a calculated one from the Alexandria database"}, "ground_state": {"method": "r²SCAN+rVV10", "program": "dft", "energy_above_hull_meV_per_atom": 17, "magnetic_order": "antiferromagnetic"}, "notes_on_the_results": {"notes": ["In the calculated order, spins are opposed in all of the Ru–Ru pairs at 4.24 Å. The real crystal's pattern can be another.", "It isn't an altermagnet, since a translation takes one spin's atoms to the other's, which makes the two spins' bands the same at every k-point. Of the orders that were searched, the best altermagnet lies 2.9 meV per Ru higher. That compares the best order of each sort on the structure and k-points of the search's rougher runs, and so leaves out what each gains by relaxing.", "The remaining notes are on the crystal's structure and ground state.", "The ground state leaves out spin–orbit coupling, which is strong on Ru, and can change or remove the moments, and with them the order and any gap."]}}